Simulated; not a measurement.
{"formula": "Ba2MnTeSe2", "space_group": "Pnma", "property": "effective masses", "method": {"name": "r²SCAN+rVV10 without spin–orbit coupling or phonons, as the bare bands' conductivity masses, averaged over each edge's carriers at 300 K", "program": "The DFT code and BoltzTraP2 26.3.1", "known_error": "We have no test on magnets, whose masses depend strongly on the functional."}, "notes": ["A carrier's mass is the harmonic mean over directions.", "The distance to the next band is the least at one k-point, among the states within 0.1 eV of the edge.", "Spin–orbit coupling on its heavy atoms can change the masses markedly.", "The moments are held in their order, which a real crystal may have lost at 300 K. Another order, even of nearly the same energy, can halve or double a heavy mass.", "The remaining notes are on the crystal's structure and ground state.", "Without a U, the gap in r²SCAN+rVV10 of a compound with moments on an open d shell can be several times too narrow.", "r²SCAN+rVV10 can choose the wrong magnetic order, or give one to a crystal that really has none."], "structure": {"cell": {"a": 9.248, "b": 4.597, "c": 18.074}, "sites": [["Ba", "4c", 0.0826, 0.25, 0.2122], ["Ba", "4c", 0.2274, 0.25, 0.9573], ["Mn", "4c", 0.1354, 0.25, 0.6371], ["Te", "4c", 0.0034, 0.25, 0.4016], ["Se", "4c", 0.1823, 0.25, 0.7734], ["Se", "4c", 0.3768, 0.25, 0.5733]], "relaxed_in": "r²SCAN+rVV10", "starting_structure": "a calculated one from the Materials Project"}, "values": {"electron_mass_mₑ": 0.64, "electron_masses_by_direction_mₑ": {"along b": 0.49, "along a": 0.71, "along c": 0.81}, "electron_density_of_states_mass_mₑ": 0.63, "effective_density_of_conduction_states_at_300_K_per_cm3": 1.2e+19, "distance_to_the_next_conduction_band_of_its_spin_eV": 0.1, "hole_mass_mₑ": 1.1, "hole_masses_by_direction_mₑ": {"along c": 0.6, "along a": 1.4, "along b": 2.3}, "hole_density_of_states_mass_mₑ": 1.1, "effective_density_of_valence_states_at_300_K_per_cm3": 2.9e+19, "distance_to_the_next_valence_band_of_its_spin_eV": 0.14}, "ground_state": {"method": "r²SCAN+rVV10", "program": "dft", "energy_above_hull_meV_per_atom": 0, "magnetic_order": "antiferromagnetic"}, "notes_on_the_results": {"notes": ["The magnetic cell is twice as large as the crystal's primitive cell. That folds the bands, so the next band can be the same one, brought from another wavevector."]}, "run_times": {"this_property": ["r²SCAN+rVV10 single point with band energies, 9 runs (48 atoms, 24 k-points, spin-polarised): from 1.9 min (bands at 20 k-points) to 9.3 min (bands at 160 k-points) on 16 vCPUs (AMD EPYC), summing to 60 min.", "BoltzTraP2, band interpolation and Boltzmann transport (48 atoms, 20 bands, 485 irreducible k-points): 14 s on 4 vCPUs (AMD EPYC).", "Together these used 16 vCPU-hours."]}}